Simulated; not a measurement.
{"material": "amorphous Al₅₅Ca₂₆P₁₉ oxide", "nominal_atomic_percent": {"Al": 21.48, "Ca": 10.16, "O": 60.94, "P": 7.42}, "how_its_cells_were_made": "The learned potential PET-MAD-S 1.6 cooled 6 melts of about 99 atoms (starting temperature 3000 to 3800 K) at 66 to 83 K/ps, with its pressure corrected to DFT's, to 45% of their starting temperature, and then to 300 K in a few ps. VASP, in r²SCAN+rVV10 without spin, then relaxed each glass's atoms and volume at 0 K. Springs kept the hot anions from pairing. So fast a quench leaves more disorder than a real glass has, and the composition may really crystallise or unmix.", "cell": "Number 2 of 6. One cell's values scatter about the glass's.", "atoms_in_the_cell": {"Al": 22, "Ca": 10, "O": 63, "P": 8}, "structure": {"method": "A learned potential's quench, last relaxed in r²SCAN+rVV10 by our DFT code.", "cubic_cell_side_angstrom": 10.958, "positions_angstrom": {"Al": [[3.69, 0.84, 3.48], [6.71, 0.78, 3.78], [9.09, 1.96, 2.3], [6.09, 10.03, 6.56], [3.21, 7.78, 2.23], [2.96, 0.53, 0.54], [1.29, 4.74, 7.2], [1.34, 8.0, 4.44], [3.94, 3.38, 7.02], [7.43, 10.64, 0.76], [8.92, 9.15, 7.3], [1.74, 10.17, 8.98], [3.34, 0.33, 6.53], [3.58, 8.65, 10.0], [4.16, 8.91, 4.74], [9.86, 10.02, 9.97], [5.03, 3.49, 4.38], [10.32, 6.66, 6.09], [1.2, 2.37, 2.04], [1.64, 2.38, 5.12], [8.46, 1.76, 10.75], [5.1, 9.63, 1.64]], "Ca": [[0.14, 10.13, 2.34], [6.86, 8.19, 9.5], [9.58, 3.24, 4.94], [0.13, 7.16, 9.52], [7.91, 8.87, 4.14], [0.04, 1.52, 7.84], [4.09, 6.99, 7.06], [10.22, 4.85, 1.71], [5.51, 0.57, 9.42], [6.31, 3.33, 1.38]], "O": [[3.23, 6.07, 2.4], [7.47, 6.52, 7.9], [1.93, 10.91, 7.44], [7.03, 6.89, 3.47], [0.93, 3.65, 8.71], [0.3, 6.66, 4.66], [9.24, 5.23, 6.45], [3.4, 4.28, 4.19], [9.55, 8.34, 2.59], [0.7, 9.63, 4.98], [4.03, 2.68, 8.64], [0.34, 1.14, 5.44], [1.95, 8.45, 9.28], [9.57, 8.69, 8.85], [6.23, 4.5, 3.52], [3.82, 8.42, 0.75], [4.73, 7.95, 8.96], [8.01, 8.77, 0.64], [5.89, 9.88, 0.06], [3.03, 4.87, 7.23], [4.79, 10.9, 7.34], [7.44, 4.09, 7.69], [9.98, 10.51, 6.71], [8.44, 0.04, 10.05], [5.17, 1.8, 3.74], [1.68, 4.14, 2.31], [9.0, 2.29, 6.83], [6.99, 5.58, 5.61], [5.31, 3.54, 6.05], [1.7, 8.43, 2.77], [2.24, 1.85, 3.54], [9.18, 8.0, 6.03], [10.61, 2.59, 2.89], [9.62, 10.73, 4.17], [0.45, 6.25, 7.44], [7.3, 9.57, 7.71], [3.95, 0.05, 1.92], [4.57, 8.62, 3.07], [1.46, 0.75, 1.35], [8.74, 3.12, 0.99], [3.6, 10.64, 4.84], [6.84, 10.73, 5.16], [0.74, 3.66, 5.91], [0.82, 2.86, 0.17], [5.3, 3.98, 10.38], [0.28, 10.95, 9.52], [2.88, 7.87, 5.27], [4.15, 3.75, 1.95], [2.81, 4.22, 10.27], [10.46, 8.97, 0.38], [3.0, 2.07, 6.19], [9.43, 6.7, 0.61], [5.41, 8.55, 5.88], [3.79, 1.99, 10.94], [9.09, 0.49, 1.38], [6.63, 10.46, 2.46], [0.61, 5.28, 10.64], [3.18, 10.5, 10.06], [6.79, 1.42, 0.33], [8.88, 2.66, 9.24], [7.88, 2.05, 3.53], [6.83, 1.74, 8.08], [8.67, 4.97, 3.7]], "P": [[9.33, 8.12, 1.11], [7.29, 5.53, 4.0], [4.05, 3.24, 10.08], [7.81, 5.43, 6.96], [1.22, 3.98, 10.2], [3.12, 4.58, 2.68], [10.62, 10.69, 5.31], [8.02, 2.6, 7.95]]}}, "density": {"method": "The volume that VASP's r²SCAN+rVV10 gave after the learned potential's quench.", "known_error": "It was 4% from the measured density (root mean square) in 45 oxide glasses and dense films.", "g_per_cm3": 2.84}, "thermal_conductivity": {"method": "Calculated by the harmonic theory of Allen and Feldman, in r²SCAN+rVV10 without spin, by our plane-wave PAW DFT code. That relaxed the cell's atoms again at its volume, to 0.003 eV/Å, and found its force constants by perturbation theory, at 500 eV and Γ. They were interpolated to 4×4×4 wavevectors, with the long-ranged forces of the Born charges. A mode's diffusivity sums its couplings to the others by the heat flux, and we gave that sum's delta function a Gaussian's standard deviation of 1.3 meV, which is four spacings of the lower half of the modes. The modes have Bose–Einstein statistics, and the structure is frozen at every temperature. Anharmonicity, the long free paths of sound waves, any electrons' heat and a film's interfaces are left out.", "known_error": "It usually reads low, and it failed its check on films. For about 55 bulk oxide glasses at room temperature, it gave a median 0.8 of the measured value, and 0.65 to 1.1 for eight in ten. About a quarter of those were measured as diffusivities, which we multiplied by our own heat capacities. For 19 oxide and nitride films the median was 0.8 too, but that range was 0.5 to 1.6, and it predicted the changes between one laboratory's films no better than assuming none. In–Zn and In–Ga–Zn oxides read 0.45 to 0.75, and no oxide of Hf or Zr could be checked. Other temperatures are nearly unchecked, and the cold values can be much lower still, as Si₃N₄'s was at 100 K.", "at_300_k_w_per_m_k": 0.911, "along_x_y_and_z_at_300_k_w_per_m_k": [0.891, 0.821, 1.02], "by_temperature_w_per_m_k": {"100 K": 0.456, "150 K": 0.64, "200 K": 0.763, "250 K": 0.849, "300 K": 0.911, "400 K": 0.99, "500 K": 1.04, "600 K": 1.06}}, "dielectric_response": {"method": "Perturbation theory in r²SCAN+rVV10 by our DFT code, on a shifted 2×2×2 mesh, with the ions' part from the harmonic modes at Γ. One soft mode can dominate that part in a cell.", "known_error": "These weren't themselves checked against measurements. In 356 oxide cells both constants were a median 2% above those of a method in VASP, whose static constant erred by about 25% against measured oxides. That one was 1.6 to 1.8 times too high for five of nine films with much La or Zr, and only 0.4 to 0.6 of the four highest measured constants, those of Nb₂O₅, SrTa₂O₆, LaLuO₃ and a bismuth borate.", "electronic_dielectric_constant": 2.62, "static_dielectric_constant": 7.46, "mean_born_charges_e": {"Al": 2.61, "Ca": 2.4, "O": -1.74, "P": 3.5}}, "run_times": ["r²SCAN+rVV10 relaxation, perturbation theory with a field and Allen–Feldman sums in our DFT code (103 atoms): 437 s on 16 vCPUs (AMD EPYC)."]}